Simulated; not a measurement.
{"formula": "PbS3", "space_group": "P2_1/m", "property": "surface energy and band edges", "of": {"face": "(1 0 2)", "termination": "Pb (out of PbS), with S (out of PbS) at 0.46 Å and S at 1.46 Å beneath it as cut"}, "method": {"name": "r²SCAN+rVV10 on a slab, with HSE06 for the band edges that are marked so", "program": "dft", "known_error": "In our tests on ten faces, ionisation energies were on average 0.4 eV off in HSE06 and 0.8 in r²SCAN, and up to 1.1 and 1.7 too low (MgO), and seven faces' affinities 0.3 and 0.4 eV off on average, and up to 0.9 and 1.2; the surface energy is untested."}, "notes": ["Layers, chains or molecules can stay where the learned potential left them, with forces under the limit, so the outer atoms' moves are unsure.", "The cut isn't flat, but goes round some atoms.", "The cut breaks 3.0 Pb–S (2.95 Å) bonds per nm², for the two new faces together.", "The slab is bare and stoichiometric. A learned potential (PET-OMat) chose its cut and starting positions, from which r²SCAN+rVV10 relaxed it, with its middle held. A reconstruction may have been missed.", "The remaining notes are on the crystal's structure and ground state.", "Without spin–orbit coupling, the gap in r²SCAN+rVV10 of a compound of Pb, Bi or Po can be far wider than the real one, as it is in PbTe and Bi₂Te₃."], "structure": {"cell": {"a": 5.619, "b": 4.015, "c": 9.341, "beta": 105.21}, "sites": [["Pb", "2e", 0.1986, 0.25, 0.3607], ["S", "2e", 0.3483, 0.25, 0.861], ["S", "2e", 0.6947, 0.25, 0.9429], ["S", "2e", 0.7241, 0.25, 0.4414]], "relaxed_in": "r²SCAN+rVV10", "starting_structure": "a calculated one from the Alexandria database", "slab": {"atoms": 48, "thickness_A": 18.5, "surface_cell": {"a": 4.02, "b": 16.39, "gamma": 90.0}}}, "values": {"surface_energy_J_per_m2": 0.24, "ionisation_energy_eV": 4.48, "electron_affinity_eV": 4.12, "ionisation_energy_hse06_eV": 4.6, "electron_affinity_hse06_eV": 4.01, "gap_at_face_eV": 0.36, "tensile_surface_stress_averaged_over_directions_N_per_m": 0.5, "outer_atoms_move_out_from_slab_middle_A": {"Pb": -0.05}}, "ground_state": {"method": "r²SCAN+rVV10", "program": "dft", "energy_above_hull_meV_per_atom": 84, "magnetic_order": "none"}, "notes_on_the_results": {"notes": ["The values leave out spin–orbit coupling, which takes the crystal's gap from 0.36 to 0.37 eV, and can move both band edges."]}, "run_times": {"this_property": ["The learned potential PET-OMat, first guess at the structure, which DFT may not use (8 atoms): 11 s on 4 vCPUs (AMD EPYC).", "The learned potential PET-OMat, screening and relaxations of candidate slabs, 3 runs (at most 128 atoms): from 60 s (1 face) to 2.3 min (12 faces) on 16 vCPUs, summing to 4.4 min.", "r²SCAN+rVV10 single point, 4 runs (cell with vacuum): from 13 s (24 atoms, 35 k-points) to 43 s (48 atoms, 14 k-points) on 16 vCPUs, summing to 1.8 min.", "r²SCAN+rVV10 single point, 4 runs (cell with vacuum): from 23 s (16 atoms, 12 k-points) to 43 s (24 atoms, 21 k-points) on 4 vCPUs (Intel Xeon), summing to 2.2 min.", "r²SCAN+rVV10 single point, 4 runs: from 6 s (8 atoms, 147 k-points) to 60 s (32 atoms, 14 k-points, cell with vacuum) on 4 vCPUs (Intel Xeon), summing to 85 s.", "r²SCAN+rVV10 single point (16 atoms, 35 k-points, cell with vacuum): 11 s on 16 vCPUs (AMD EPYC).", "r²SCAN+rVV10 relaxation in a fixed cell (16 atoms, 24 k-points, cell with vacuum, 5 steps): 24 s on 4 vCPUs (AMD EPYC 9R45).", "r²SCAN+rVV10 relaxation in a fixed cell (32 atoms, 12 k-points, cell with vacuum, 8 steps): 30 s on 16 vCPUs (AMD EPYC).", "r²SCAN+rVV10 relaxation in a fixed cell, 3 runs (cell with vacuum): from 31 s (32 atoms, 18 k-points, 7 steps) to 2.0 min (48 atoms, 12 k-points, 10 steps) on 16 vCPUs (Intel Xeon), summing to 3.5 min.", "r²SCAN+rVV10 relaxation in a fixed cell (24 atoms, 18 k-points, cell with vacuum, 12 steps): 1.8 min on 4 vCPUs (Intel Xeon 6975P-C).", "r²SCAN+rVV10 single point with band energies, 3 runs (cell with vacuum): from 32 s (32 atoms, 21 k-points, bands at 21 k-points) to 56 s (48 atoms, 14 k-points, bands at 21 k-points) on 16 vCPUs (Intel Xeon), summing to 2.0 min.", "r²SCAN+rVV10 single point with band energies, 2 runs (8 atoms, bands at 1 k-point): 14 s (80 k-points) and 14 s (105 k-points) on 4 vCPUs (Intel Xeon).", "HSE06 single point with band energies (8 atoms, 80 k-points, bands at 7 k-points): 14 s on 16 vCPUs (AMD EPYC).", "HSE06 single point, 3 runs (cell with vacuum): from 42 s (16 atoms, 12 k-points) to 99 s (32 atoms, 4 k-points) on 16 vCPUs (Intel Xeon), summing to 3.3 min.", "Together these used 4.7 vCPU-hours.", "These runs were for 3 cuts of its faces together."]}}